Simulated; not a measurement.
{"formula": "Ti3Ni2Rh", "space_group": "P4/mmm", "property": "plasma frequency and Fermi velocity", "method": {"name": "r²SCAN", "program": "The DFT code and BoltzTraP2 26.3.1", "known_error": "In our tests on 28 metals, its plasma frequencies missed the measured ones by 13% in the median and were mostly too high, most of all in the magnets Fe and FeSn, at 1.7 and 2.6 times the measured."}, "notes": ["BoltzTraP2 interpolated the bands from 576 irreducible k-points. The sums over the Fermi surface are at 300 K, without spin–orbit coupling. The plasma frequency is Drude's, unscreened. All electrons are taken to have one mean free path λ, which isn't calculated. Correlations that make electrons heavier are left out.", "These are the figures of the magnetic order that is given, and can change much with that order.", "The remaining notes are on the crystal's structure and ground state.", "r²SCAN can give a metal moments that are too large, or that the real one lacks, and can choose the wrong order."], "caution": "The crystal's structure or ground state is in some doubt; see the notes after the results.", "values": {"plasma_frequency_eV": 3.96, "rms_fermi_velocity_1e5_m_per_s": 3.14, "resistivity_times_mean_free_path_1e-16_ohm_m2": 10.5, "lowest_plasma_frequency_eV": 1.81, "highest_plasma_frequency_eV": 4.68, "resistivity_times_mean_free_path_along_best_axis_1e-16_ohm_m2": 7.53, "resistivity_times_mean_free_path_along_worst_axis_1e-16_ohm_m2": 48.2, "spin_polarisation_of_current_percent": -7}, "structure": {"cell": {"a": 2.994, "c": 9.31}, "sites": [["Ti", "1a", 0, 0, 0], ["Ti", "2g", 0, 0, 0.3244], ["Ni", "2h", 0.5, 0.5, 0.1813], ["Rh", "1d", 0.5, 0.5, 0.5]], "relaxed_in": "r²SCAN", "starting_structure": "a calculated one from the Alexandria database"}, "ground_state": {"method": "r²SCAN", "program": "dft", "energy_above_hull_meV_per_atom": 66, "magnetic_order": "ferromagnetic", "kind_of_order_is_decided_in_this_method": false}, "notes_on_the_results": {"notes": ["The plasma frequency is 4.68 eV in the ab plane and 1.81 along c, with a root mean square of 3.96.", "The resistivity times λ is 7.53 × 10⁻¹⁶ Ω m² in the ab plane and 48.2 along c, with a harmonic mean of 10.5.", "The mean plasma frequency is 2.70 eV for the majority spin and 2.90 eV for the minority spin, which add in squares. In these sums the two spins have 0.46 and 0.39 states per eV and atom, with root-mean-square velocities of 2.92 and 3.38 × 10⁵ m/s. With one relaxation time, the current's spin polarisation is 7%, in favour of the minority spin.", "The remaining notes are on the crystal's structure and ground state.", "The magnetic order is undecided, since the lowest states are too close to rank with confidence."]}, "run_times": {"this_property": ["r²SCAN single point with band energies (6 atoms, 1,152 k-points, bands at 98 k-points, spin-polarised): 59 s on 4 vCPUs (Intel Xeon).", "r²SCAN single point with band energies, 4 runs (6 atoms, 1,152 k-points, spin-polarised): from 11 s (bands at 320 k-points) to 26 s (bands at 576 k-points) on 16 vCPUs, summing to 73 s.", "BoltzTraP2, band interpolation and Boltzmann transport, 3 runs (6 atoms): from 7 s (12 bands, 98 irreducible k-points) to 8 s (13 bands, 576 irreducible k-points) on 4 vCPUs (Intel Xeon), summing to 22 s.", "Together these used 25 vCPU-minutes."]}}